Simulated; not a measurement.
{"formula": "HfRhIrGa", "space_group": "I-4m2", "property": "Bader charges", "method": {"name": "r²SCAN, with Bader's analysis of the density", "program": "our DFT code", "known_error": "In our tests on over 100 crystals, our DFT code's and VASP's mean charges of an element differed by 0.01 e in the median, and by about 0.3 e at most, in perchlorates, where our DFT code's match a calculation with all the electrons."}, "notes": ["A Bader charge is not an oxidation state: in a salt it's usually smaller, and in an alloy it also counts how the atoms share the space.", "Our own script averages the atoms' charges, and gives any maximum of the density on a bond between two like atoms of a non-metal or metalloid to those atoms.", "Electrons between the atoms, as in an electride, count as an atom's unless the density has a maximum there.", "The values leave out spin–orbit coupling."], "values": {"mean_charges_e": {"Hf": 1.79, "Rh": -0.82, "Ir": -1.4, "Ga": 0.43}, "mean_basin_volumes_Å3": {"Hf": 11.7, "Rh": 17.3, "Ir": 20.5, "Ga": 12.2}}, "structure": {"cell": {"a": 4.204, "c": 6.988}, "sites": [["Hf", "2a", 0, 0, 0], ["Rh", "2c", 0, 0.5, 0.25], ["Ir", "2d", 0, 0.5, 0.75], ["Ga", "2b", 0, 0, 0.5]], "relaxed_in": "r²SCAN", "starting_structure": "a calculated one from the Alexandria database"}, "ground_state": {"method": "r²SCAN", "program": "our DFT code", "energy_above_hull_meV_per_atom": 0, "magnetic_order": "none"}, "notes_on_the_results": {"notes": ["The remaining notes are on the crystal's structure and ground state.", "The crystal's relaxation began in space group F-43m with 4 atoms in the primitive cell, and didn't keep that symmetry."]}, "run_times": {"this_property": ["Our DFT code, r²SCAN single point with Bader charges (8 atoms, 1,728 k-points): 2.1 min on 4 vCPUs (Intel Xeon)."]}}